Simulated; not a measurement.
{"formula": "Nb2CSeS", "space_group": "P3m1", "property": "relaxed structure and formation energy", "method": {"name": "r²SCAN+rVV10", "program": "dft", "known_error": "On layered crystals in our tests, it missed measured formation enthalpies by 0.08 eV per atom and volumes by 1.9% on average. Its competing phases and elements may have used one too. Put on one zero, their energies agreed within 0.13 meV per atom in nine of ten, but about one magnetic run in fifty ended in another state."}, "notes": ["A learned potential took the relaxation's first steps, and DFT finished it. No distortion of lower symmetry was looked for, except any that an order of spins or orbitals brings, so the crystal may be unstable against one.", "The hull is built from a list of measured and predicted phases of these elements, in the same method. Most of those were relaxed by a learned potential and then loosely by DFT, which in a few left the potential's cell as it was.", "In our tests the cohesive energies of 22 transition metals missed by 0.4 eV per atom on average, and a compound carries its elements' errors in proportion.", "The states at the Fermi level are averaged over about 0.1 eV.", "A label such as Nb1 counts that element's sites, in the structure's order.", "Our list of phases has no other structure of this formula, so none was compared."], "structure": {"cell": {"a": 3.299, "c": 8.863}, "sites": [["Nb", "1a", 0, 0, 0], ["Nb", "1b", "1/3", "2/3", 0.2653], ["C", "1c", "2/3", "1/3", 0.1352], ["Se", "1a", 0, 0, 0.4689], ["S", "1b", "1/3", "2/3", 0.8184]], "relaxed_in": "r²SCAN+rVV10", "before_relaxation": {"source": "a calculated one from the Open Quantum Materials Database", "space_group": "P3m1", "cell": {"a": 3.317, "c": 9.756}, "sites": [["Nb", "1a", 0, 0, 0], ["Nb", "1b", "1/3", "2/3", 0.2416], ["C", "1c", "2/3", "1/3", 0.1231], ["Se", "1a", 0, 0, 0.4294], ["S", "1b", "1/3", "2/3", 0.8331]]}}, "values": {"formation_energy_eV_per_atom": -0.988, "energy_above_hull_meV_per_atom": 21, "cohesive_energy_eV_per_atom": 6.39, "band_gap_eV": 0.0, "states_at_fermi_level_per_eV_per_atom": 0.22, "unenhanced_sommerfeld_coefficient_mJ_per_K2_per_mol_of_atoms": 0.52, "density_g_per_cm3": 6.14, "volume_Å3_per_atom": 16.71, "magnetic_order": "none", "dimensions_of_bonding": 2, "is_polar": true, "nearest_neighbours_Å": {"Nb–C": 2.23, "Nb–S": 2.49, "Nb–Se": 2.62}, "neighbours": {"Nb1": "3 C at 2.25 Å, 3 S at 2.49 Å and 3 Nb at 3.03 Å [NbC₃S₃ octahedron, angles 83 to 94°]", "Nb2": "3 C at 2.23 Å, 3 Se at 2.62 Å and 3 Nb at 3.03 Å [NbC₃Se₃ octahedron, angles 78 to 96°]", "C": "6 Nb (3 at 2.23 and 3 at 2.25 Å)", "Se": "3 Nb at 2.62 Å", "S": "3 Nb at 2.49 Å"}, "lowest_mixture_of_other_formulas": [{"formula": "Nb2CSe2", "space_group": "P3m1", "share_of_atoms": 0.5, "formation_energy_eV_per_atom": -0.933, "structure_is_from": "our own calculations"}, {"formula": "Nb2S3", "space_group": "P6_322", "share_of_atoms": 0.333, "formation_energy_eV_per_atom": -1.361, "structure_is_from": "our own calculations"}, {"formula": "NbC", "space_group": "Fm-3m", "share_of_atoms": 0.133, "formation_energy_eV_per_atom": -0.667, "structure_is_from": "the Materials Project"}, {"formula": "C", "share_of_atoms": 0.033}], "energy_above_that_mixture_meV_per_atom": 21}, "notes_on_the_results": {"notes": ["Through its 3 C and 3 S, Nb1 shares edges with 9 Nb, and corners with 3 Nb (Nb–C–Nb 179°). Through its 3 C and 3 Se, Nb2 shares edges with 9 Nb, and corners with 3 Nb (Nb–C–Nb 179°).", "The strongest bonds, judged by their lengths, form layers, and the shortest contact between those is Se–S at 3.64 Å.", "The formation energy is relative to bcc Nb, graphite, trigonal Se and orthorhombic S₈.", "No lower state came from starting with parallel spins.", "Its electrons could fill whole bands, but these overlap the next by at least 1.06 eV."]}, "run_times": {"relaxation_and_ground_state": ["The learned potential PET-MAD, first guess at the structure, which DFT may not use (5 atoms): 13 s on 4 vCPUs (AMD EPYC).", "r²SCAN+rVV10 single point, 4 runs (5 atoms): from 7 s (432 k-points, light settings) to 11 s (432 k-points, spin-polarised, light settings) on 4 vCPUs (AMD EPYC), summing to 36 s.", "r²SCAN+rVV10 relaxation (5 atoms, 484 k-points, 7 steps): 16 s on 4 vCPUs (AMD EPYC).", "r²SCAN+rVV10 relaxation (5 atoms, 1,125 k-points, 6 steps): 14 s on 16 vCPUs (AMD EPYC).", "r²SCAN+rVV10 single point with band energies (5 atoms, 576 k-points, bands at 323 k-points): 11 s on 16 vCPUs (AMD EPYC).", "Together these used 11 vCPU-minutes."]}}